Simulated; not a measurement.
{"formula": "Ba2ZnTeO6", "space_group": "Fm-3m", "property": "relaxed structure and formation energy", "method": {"name": "r²SCAN", "program": "dft", "known_error": "On oxides and halides in our tests, it missed measured formation enthalpies by 0.07 eV per atom and volumes by 1% on average. Its competing phases and elements may have used any of our builds. Put on one zero, their energies agreed within 0.13 meV per atom in nine of ten, but about one magnetic run in fifty ended in another state."}, "notes": ["A learned potential took the relaxation's first steps, and DFT finished it. No distortion of lower symmetry was looked for, except any that an order of spins or orbitals brings, so the crystal may be unstable against one.", "The values with spin–orbit coupling rest on a further run, with no atom moved. All the others leave it out.", "The hull is built from a list of measured and predicted phases of these elements, in the same method. Most of those were relaxed by a learned potential and then loosely by DFT, which in a few left the potential's cell as it was.", "The formation energy is relative to bcc Ba, hcp Zn, trigonal Te and O₂ molecules.", "Our list of phases has no other structure of this formula, so none was compared.", "The gap of an oxide of Zn, Cd, In or tetravalent Sn in r²SCAN is often half the real one."], "values": {"formation_energy_eV_per_atom": -2.208, "energy_above_hull_meV_per_atom": 0, "cohesive_energy_eV_per_atom": 4.69, "band_gap_eV": 1.56, "gap_is_direct": true, "least_direct_gap_eV": 1.56, "density_g_per_cm3": 6.92, "volume_Å3_per_atom": 13.52, "magnetic_order": "none", "formation_energy_with_spin_orbit_eV_per_atom": -2.201, "band_gap_with_spin_orbit_eV": 1.56, "least_direct_gap_with_spin_orbit_eV": 1.56, "dimensions_of_bonding": 3, "is_polar": false, "nearest_neighbours_Å": {"Te–O": 1.94, "Zn–O": 2.13, "Ba–O": 2.88}, "neighbours": {"Ba": "12 O at 2.88 Å [BaO₁₂ cuboctahedron]", "Zn": "6 O at 2.13 Å [ZnO₆ octahedron]", "Te": "6 O at 1.94 Å [TeO₆ octahedron]", "O": "1 Te at 1.94 Å, 1 Zn at 2.13 Å (Te–O–Zn 180°) and 4 Ba at 2.88 Å"}, "shortest_distances_of_other_pairs_Å": {"Ba–Zn": 3.53}, "lowest_mixture_of_other_formulas": [{"formula": "Ba3Te2O9", "space_group": "P6_3/mmc", "share_of_atoms": 0.467, "formation_energy_eV_per_atom": -2.157, "structure_is_from": "the Materials Project"}, {"formula": "Ba3TeO6", "space_group": "P-1", "share_of_atoms": 0.333, "formation_energy_eV_per_atom": -2.497, "structure_is_by_analogy": true}, {"formula": "ZnO", "space_group": "P6_3mc", "share_of_atoms": 0.2, "formation_energy_eV_per_atom": -1.636, "structure_is_from": "the Materials Project"}], "energy_above_that_mixture_meV_per_atom": -42}, "measured": ["Measured on Ba2ZnTeO6 (12-layer polytype, R-3m): band gap 3.52 eV (powder, UV-visible absorption)."], "structure": {"cell": {"a": 8.148}, "sites": [["Ba", "8c", 0.25, 0.25, 0.25], ["Zn", "4a", 0, 0, 0], ["Te", "4b", 0.5, 0.5, 0.5], ["O", "24e", 0.2617, 0, 0]], "relaxed_in": "r²SCAN", "before_relaxation": {"source": "a calculated one from the Materials Project", "space_group": "Fm-3m", "cell": {"a": 8.263}, "sites": [["Ba", "8c", 0.25, 0.25, 0.25], ["Zn", "4a", 0, 0, 0], ["Te", "4b", 0.5, 0.5, 0.5], ["O", "24e", 0.2616, 0, 0]]}}, "notes_on_the_results": {"notes": ["Through its 12 O, Ba shares faces with 6 Ba, 4 Zn and 4 Te, and corners with 12 Ba. Through its 6 O, Zn shares faces with 8 Ba, and corners with 6 Te. Through its 6 O, Te shares faces with 8 Ba, and corners with 6 Zn.", "The relaxed crystal is itself among the listed phases, one from the Materials Project, and the Materials Project or the COD lists a sample in its space group.", "No moments survive from a start with parallel spins.", "The band gap is direct, at Γ."]}, "run_times": {"relaxation_and_ground_state": ["r²SCAN single point, 3 runs (10 atoms): from 5 s (4×4×4 k-mesh) to 9 s (7×7×7 k-mesh) on 4 vCPUs (Intel Xeon), summing to 21 s.", "r²SCAN relaxation (10 atoms, 4×4×4 k-mesh, 4 steps): 5 s on 4 vCPUs (Intel Xeon 6975P-C).", "r²SCAN single point with band energies, 2 runs (10 atoms, 4×4×4 k-mesh): 4 s (bands at 2 k-points) and 6 s (bands at 32 k-points) on 4 vCPUs.", "r²SCAN+SOC single point with band energies (10 atoms, 4×4×4 k-mesh, bands at 6 k-points): 9 s on 16 vCPUs (Intel Xeon).", "Together these used 4.8 vCPU-minutes."]}}